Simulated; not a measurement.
{"formula": "AgCuHgSiSe4", "space_group": "I-4", "property": "dielectric response", "method": {"name": "r²SCAN perturbation theory, at 0 K", "program": "dft", "known_error": "In our tests against measurements, in r²SCAN, electronic permittivities were typically 5% off (81 crystals)."}, "notes": ["The remaining notes are on the crystal's structure and ground state.", "The ground state's two gaps alone don't show whether spin–orbit coupling has inverted the bands.", "r²SCAN puts Cu's and Ag's filled d levels too high, so such a compound's gap is typically 0.6 to 1.1 eV too narrow, and can close."], "caution": "Some of these results are doubtful; see the notes after them.", "structure": {"cell": {"a": 5.864, "c": 11.209}, "sites": [["Ag", "2a", 0, 0, 0], ["Cu", "2b", 0, 0, 0.5], ["Hg", "2c", 0, 0.5, 0.25], ["Si", "2d", 0, 0.5, 0.75], ["Se", "8g", 0.2034, 0.2641, 0.6251]], "relaxed_in": "r²SCAN", "starting_structure": "a calculated one from the Open Quantum Materials Database"}, "values": {"static_permittivity": null, "electronic_permittivity": null, "ionic_permittivity": null, "refractive_index": null, "principal_refractive_indices": null, "birefringence": null, "reflectance_below_the_gap": null, "electronic_polarisability_Å3_per_formula_unit": null, "static_permittivity_tensor": null, "electronic_permittivity_tensor": null, "born_charges_e": null, "infrared_active_frequencies_cm-1": null, "permittivity_that_each_adds": null, "other_optical_frequencies_cm-1": null, "highest_polar_longitudinal_frequency_cm-1": null}, "ground_state": {"method": "r²SCAN", "program": "dft", "energy_above_hull_meV_per_atom": 8, "magnetic_order": "none"}, "notes_on_the_results": {"notes": ["The k-mesh may be coarse for the vibrations. It wasn't refined further, since a small error in their forces would change the static permittivity by under 4%.", "The numbers that follow are only as calculated, and are too unsure to count as results. In r²SCAN the least direct gap is only 0.17 eV, which is too small for us to rely on the response to a field.", "Electronic permittivity ε∞, with the ions held: 12.33 in the plane of a and b and 10.46 along c, with a mean of 11.71. Well below the gap and above the vibrations, the mean gives a refractive index of 3.422, and the birefringence is 0.278, with the lower index for a field along c. The least direct gap is only 0.17 eV in r²SCAN, whose gaps are usually too narrow, so the electronic permittivity and the figures that follow from it may be too large. In our tests r²SCAN's ε∞ was 7% above measurement in GaAs, but 29% in Cu₂O, whose band edge has d states.", "Born charges in e, as means over directions: Ag +1.27, Cu +1.12, Hg +2.96 (principal values +1.95, +3.46 and +3.46), Si +2.70 (principal values +1.99, +3.06 and +3.06), Se −2.01 (principal values −3.40, −1.51 and −1.12).", "Static permittivity, with the ions free and the cell held: 20.5 in the plane of a and b and 13.5 along c, with a mean of 18.1. Of the 6.43 that the ions add to the mean permittivity, 2.07 comes from the vibration at 119 cm⁻¹ (kinetic energy 45% Se, 25% Cu and 20% Hg), 1.78 from that at 24 cm⁻¹ (44% Hg, 25% Ag and 24% Se) and 0.81 from that at 80 cm⁻¹ (33% Ag, 30% Se and 27% Cu). The polar vibrations' mean frequency, weighted by what each adds and taken over inverse squares, is 42 cm⁻¹.", "Optical vibrations at Γ, without the longitudinal shift, in cm⁻¹: 24* (×2), 43*, 46*, 80* (×2), 119* (×2), 128*, 158, 160* (×2), 166, 171*, 188* (×2), 199*, 213, 371* (×2), 397*. Those marked * are infrared-active. The lowest optical vibration's kinetic energy is 44% Hg, 25% Ag and 24% Se, and the highest one's 84% Si and 16% Se. With the field that a long polar wave brings, the highest frequency in any direction is 404 cm⁻¹.", "Spin–orbit coupling may invert the bands, and these values, which leave it out, could then be far off."]}, "run_times": {"this_property": ["r²SCAN DFPT Γ-point phonons, permittivity and Born charges with their ground state (8 atoms, 200 k-points, 12×12×12 k-mesh for the density and further k-points of its own for the field's response): 3.6 min on 16 vCPUs (AMD EPYC)."]}}